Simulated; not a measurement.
{"formula": "LaBiO3", "space_group": "C2/c", "property": "orbital make-up of the electronic states", "method": {"name": "r²SCAN, with Löwdin's projections of the states", "program": "our DFT code", "known_error": "In our tests on 61 crystals, our DFT code and VASP agreed within 0.05 eV on a centre and 1 point on a share nine times in ten, but another choice of orbitals often changes a share by 10 to 60% of itself, and typically moves a centre by 0.1 eV, or by 0.3 for an early metal's d and 0.7 for a metal's p."}, "notes": ["Our DFT code projects the states on free atoms' orbitals, made orthogonal by Löwdin's method, and our own script averages over energy, so counts and shares are approximate.", "A shell's centre is the mean energy of the middle 80% of its filled states, over all its element's atoms, and its marks are the means around their 10% and 90% points. Its count includes its share of the bonds, so a formally empty shell has one too.", "What a shell has below the lowest energy that is counted, as in the 2s bands of N, O and F, is left out, so its count can be short.", "Energies are from the valence-band top, and states are counted down to −12 eV, or −17 for Bi 6s. A shell may have gaps between its marks, so its centre is a mean and needn't be a level. Weight in a distant band can pull a mark far out, and the centre too.", "The shares of the highest filled and the lowest empty state are means over any states that are degenerate with them. Those within 0.3 eV can differ, since a flatter band nearby can outweigh that state.", "The rest of the states lies in shells that aren't named, such as most elements' outer s, or in no orbital, as between the atoms. Most metals' empty p shells aren't projected on, so their neighbours' counts and shares take in part of that weight.", "The d shell of La is wide enough to take in part of the neighbours' states, so its weight in the filled states can be too high.", "The f shell of La is empty in the free atom, so its count is mixed in from other states, and its weight in the filled states depends much on the projection.", "These states are calculated without spin–orbit coupling, which would split Bi 6p.", "The remaining notes are on the crystal's structure and ground state.", "With spin–orbit coupling a gap in r²SCAN is usually too narrow, so it needn't be nearer the real one than the gap without."], "caution": "The crystal's structure or ground state is in some doubt; see the notes after the results.", "values": {"filled_shells": {"La 5d": {"electrons_per_atom": 1.1, "centre_eV": -2.08, "lower_mark_eV": -4.0, "upper_mark_eV": -0.7}, "La 4f": {"electrons_per_atom": 0.2, "centre_eV": -1.06, "lower_mark_eV": -2.7, "upper_mark_eV": -0.2}, "Bi 6s": {"electrons_per_atom": 1.6, "centre_eV": -7.8, "lower_mark_eV": -9.0, "upper_mark_eV": -1.0}, "Bi 6p": {"electrons_per_atom": 1.5, "centre_eV": -2.55, "lower_mark_eV": -3.4, "upper_mark_eV": -0.8}, "O 2p": {"electrons_per_atom": 4.9, "centre_eV": -1.42, "lower_mark_eV": -3.1, "upper_mark_eV": -0.3}}, "shares_within_0.3_eV_of_the_valence_band_top_percent": {"O 2p": 81, "Bi 6s": 7, "Bi 6p": 5, "La 5d": 2, "La 4f": 2, "the rest": 3}, "shares_within_0.3_eV_of_the_conduction_band_bottom_percent": {"Bi 6p": 35, "La 5d": 25, "O 2p": 11, "Bi 6s": 4, "La 4f": 2, "the rest": 24}, "shares_of_the_highest_filled_state_percent": {"O 2p": 79, "Bi 6s": 10, "Bi 6p": 6, "La 4f": 2, "the rest": 3}, "shares_of_the_lowest_empty_state_percent": {"Bi 6p": 32, "La 5d": 29, "O 2p": 8, "Bi 6s": 5, "La 4f": 1, "the rest": 25}}, "structure": {"cell": {"a": 10.964, "b": 6.591, "c": 11.242, "beta": 108.61}, "sites": [["La", "4c", 0.25, 0.25, 0], ["La", "4e", 0, 0.2439, 0.25], ["Bi", "8f", 0.1347, 0.3526, 0.6375], ["O", "8f", 0.074, 0.3449, 0.0788], ["O", "8f", 0.1491, 0.4564, 0.8185], ["O", "8f", 0.1819, 0.0482, 0.3651]], "relaxed_in": "r²SCAN", "starting_structure": "a calculated one from the Alexandria database"}, "ground_state": {"method": "r²SCAN", "program": "our DFT code", "energy_above_hull_meV_per_atom": 89, "magnetic_order": "none"}, "notes_on_the_results": {"notes": ["The remaining notes are on the crystal's structure and ground state.", "The crystal's relaxation began in space group Cc with 20 atoms in the primitive cell, and ended within 0.03 Å of the higher symmetry of space group C2/c.", "Another structure of this formula, one built by analogy with a form of LaAsO₃, in space group P2_1/m, lies 10 meV per atom below the crystal.", "Without spin–orbit coupling, a wide gap in r²SCAN of an oxide of Bi is typically within about 10% of the measured edge of absorption."]}, "run_times": {"this_property": ["Our DFT code, r²SCAN single point with density of states (20 atoms, 75 k-points, 600-point k-mesh for the density of states): 2.5 min on 16 vCPUs (AMD EPYC)."]}}